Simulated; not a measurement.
{"material": "P-62m Pd₂Si(10-10) on P2₁/m TaS₃(10-2)", "family": "joints between two conductors", "design": {"substrate": "TaS3", "film": "Pd2Si", "fit": 1}, "method": "One abrupt interface between two stoichiometric slabs in vacuum, at 0 K, with the film strained to the substrate. Indices are on the axes of each space group's standard setting. Each crystal was relaxed beforehand in r²SCAN+rVV10 in VASP. The learned potential PET-MAD ranked its faces and endings, and with D3 chose the arrangement, and but for magnetic metals and some other magnets set the film's thinning and inner displacements and each slab's far face, which DFT holds as they are. r²SCAN+rVV10 in our DFT code (PAW, 480 eV, dipole correction) relaxed up to 6 Å on each side of the interface, and the same atoms of each slab alone, for up to three pairs of endings. The values are those of the pair whose joined cell has the lowest energy in that DFT, once their unlike far faces are allowed for. The joined cells have the same atoms, and what one far face costs more than another is taken from single points of the same method, on slabs as wide as one repeat of the ending, which have those far faces, as the potential relaxed them, under the same top.", "check_against_measurements": {"summary": "The works were compared with published values for 30 pairs. The 6 pairs of solid elements, whose values rest on estimated surface energies, were 0.27 J/m² off (root mean square), but the 24 of a metal on a carbide, nitride or boride, mostly measured as liquid drops and then raised by 28% (the median by which the solid metals' calculated surface energies exceed their liquids' measured surface tensions), were 1.3 J/m² too high on average, and their differences hardly beat predicting none (1.15 against 1.26 J/m²). The work functions of 41 faces, nearly all of elements, were 0.31 eV off, and 0.11 eV too low on average. Works between other compounds, and the distance, are unchecked. About a fifth of the library was added after this comparison: most of its magnets, ordered alloys and semimetals, every crystal of over 24 atoms, and those with Pr, Nd or a noble gas.", "properties": {"work of separation": {"bar": "missed, with an error in a change of 1.18 J/m², against a bar of 0.45 and 1.44 for predicting no change", "least_change_taken_as_resolved": "1.45 J/m²"}, "contact potential": {"bar": "missed, with an error in a change of 0.41 eV, against a bar of 0.30 and 0.82 for predicting no change", "least_change_taken_as_resolved": "0.45 eV"}}}, "warnings": ["Nothing tests how far the two crystals would react in time, or whether this interface could be grown. Other faces, endings or oxygen contents can give very different values."], "caution": "Some of these results are doubtful; see the notes after them.", "substrate": {"formula": "TaS3", "space_group": "P2_1/m", "lattice_lengths_A": [9.538, 3.348, 14.719], "face": "(10-2)", "cells_in_the_ending": 1, "outer_planes_before_relaxing": "S, S at 0.7 Å, S₂ at 1.3 Å, Ta₂S₂ at 1.8 Å (the cut goes through a plane of S₂, and leaves it partly filled, with S)", "on_the_relaxed_bare_face": "each element's outermost atom lies at a depth of 0.0 Å for S and 1.7 Å for Ta", "bare_work_function_eV": 4.73}, "film": {"formula": "Pd2Si", "space_group": "P-62m", "lattice_lengths_A": [6.466, 6.466, 3.492], "face": "(10-10)", "cells_in_the_ending": 1, "outer_planes_before_relaxing": "Pd₂Si, Pd at 1.5 Å, Si at 1.9 Å, Pd at 2.2 Å", "on_the_relaxed_bare_face": "each element's outermost atom lies at a depth of 0.0 Å for Pd and 0.1 Å for Si", "note": "The lattice lengths are the unstrained crystal's, and the bare levels the strained film's.", "bare_work_function_eV": 4.72}, "fit": "3 cells of Pd₂Si(10-10) on 1 of TaS₃(10-2), with [0001] along [010], in 68.0 Å² and 129 atoms; the film is strained by +4.7% and −4.1% in the plane and +0.0% along its normal", "values": {"work_of_separation_J_per_m2": 1.11, "shortest_distance_across_A": 2.17, "contact_potential_eV": -0.02}, "standard_errors": {}, "definitions": {"work_of_separation_J_per_m2": "The energy to part the interface into two relaxed slabs, with the film still strained.", "shortest_distance_across_A": "The shortest distance between an atom of the substrate and one of the film.", "contact_potential_eV": "The film's work function less the substrate's, on the bare faces that join."}, "search": ["the learned potential PET-MAD, with D3's dispersion, relaxed 96 placings of 6 pairs of endings, and has a work of separation of 1.25 J/m² for this one", "TaS₃ ends, before relaxing and in one cell of its face, in S, S at 0.7 Å, S₂ at 1.3 Å, Ta₂S₂ at 1.8 Å (the cut goes through a plane of S₂, and leaves it partly filled, with S)", "Pd₂Si ends, before relaxing and in one cell of its face, in Pd₂Si, Pd at 1.5 Å, Si at 1.9 Å, Pd at 2.2 Å"], "other_endings": null, "bonding": "shortest distance across 2.17 Å (Si–S, the film's atom first); contacts within 1.17 times their covalent radii and 0.7 Å of both atoms' shortest: Si–S 2.9 per nm² at 2.17 Å, Pd–S 8.8 per nm² at 2.40–2.63 Å, Pd–Ta 2.9 per nm² at 2.96–3.03 Å", "structure": {"cell_A": [[3.348, 0.0, 0.0], [0.0, 20.3, 0.0], [0.0, 0.0, 43.2]], "symbols": "S S S S S Ta Ta S S S Ta S S Ta S S S Ta Ta S S S S S S S S S S Ta Ta S S S Ta S S Ta S S S Ta Ta S S S S S Pd Si Pd Pd Si Pd Pd Pd Si Pd Si Pd Pd Si Pd Pd Pd Si Pd Si Pd Pd Si Pd Pd Pd Si Pd Si Pd Pd Si Pd Pd Pd Si Pd Si Pd Pd Si Pd Pd Pd Si Pd Si Pd Pd Si Pd Pd Pd Si Pd Si Pd Pd Si Pd Pd Pd Si Pd Si Pd Pd Si Pd Pd Pd Si Pd Si Pd Pd Si Pd Pd Pd Si", "substrate_atoms": 48, "positions_from_the_learned_potential_A": [[2.51, 4.53, 6.65], [2.51, 2.54, 7.28], [2.52, 9.43, 7.11], [2.52, 12.63, 7.79], [0.84, 6.6, 8.48], [0.84, 4.02, 8.45], [0.84, 10.75, 8.18], [2.51, 20.18, 8.47], [2.51, 17.68, 9.85], [2.52, 11.89, 9.71], [2.51, 7.34, 10.2], [2.51, 4.64, 10.18], [0.84, 2.05, 10.12], [0.84, 19.53, 10.14], [0.84, 15.0, 10.27], [0.84, 9.22, 10.2], [0.84, 6.81, 11.9], [2.51, 16.02, 11.83], [2.51, 2.66, 11.85], [2.51, 0.09, 11.82], [0.84, 14.17, 12.17], [0.84, 17.73, 12.46], [0.84, 4.16, 12.98], [2.51, 11.24, 13.21], [0.84, 2.17, 13.67], [2.51, 9.25, 13.9], [2.51, 15.9, 14.37], [2.51, 19.4, 14.76], [0.83, 13.25, 15.42], [0.84, 10.7, 15.08], [0.84, 17.55, 15.05], [2.51, 6.51, 14.66], [2.51, 3.92, 16.35], [2.51, 18.54, 16.64], [2.51, 14.02, 17.14], [2.51, 11.16, 16.88], [0.84, 8.56, 16.62], [0.84, 5.77, 16.24], [0.84, 1.33, 16.83], [0.84, 15.9, 17.1], [0.83, 13.61, 18.91], [2.51, 2.04, 18.42], [2.51, 8.92, 18.47], [2.51, 6.39, 17.96], [0.84, 0.54, 19.58], [0.84, 3.79, 19.21], [0.84, 10.61, 19.3], [0.84, 7.62, 19.85], [2.52, 14.47, 36.55], [2.52, 10.12, 36.16], [0.85, 12.11, 35.92], [0.84, 15.69, 34.74], [2.53, 13.47, 34.47], [2.52, 11.06, 33.94], [0.85, 12.8, 32.51], [2.52, 15.03, 32.57], [0.85, 10.07, 32.5], [2.52, 11.03, 31.06], [2.52, 13.49, 30.68], [0.85, 15.6, 30.34], [0.84, 12.22, 29.15], [2.52, 16.87, 28.81], [2.52, 14.42, 28.43], [0.85, 16.18, 26.94], [2.52, 11.68, 26.95], [0.85, 13.48, 26.94], [2.52, 14.42, 25.44], [2.52, 10.18, 25.1], [0.84, 12.22, 24.76], [0.85, 15.53, 23.46], [2.52, 13.64, 23.11], [2.52, 11.19, 22.81], [0.85, 13.04, 21.48], [2.52, 15.35, 21.12], [0.84, 10.32, 21.44], [2.52, 0.93, 36.55], [2.52, 16.88, 36.16], [0.85, 18.87, 35.92], [0.84, 2.16, 34.74], [2.53, 20.24, 34.47], [2.52, 17.83, 33.94], [0.85, 19.57, 32.51], [2.52, 1.5, 32.57], [0.85, 16.83, 32.5], [2.52, 17.8, 31.06], [2.52, 20.26, 30.68], [0.85, 2.06, 30.34], [0.84, 18.98, 29.15], [2.52, 3.34, 28.81], [2.52, 0.88, 28.43], [0.85, 2.65, 26.94], [2.52, 18.45, 26.95], [0.85, 20.25, 26.94], [2.52, 0.88, 25.49], [2.53, 16.84, 25.12], [0.85, 19.0, 24.74], [0.85, 2.05, 23.61], [2.52, 20.25, 23.26], [2.52, 17.75, 22.9], [0.85, 19.51, 21.59], [2.52, 1.59, 21.37], [0.84, 17.01, 21.36], [2.52, 7.7, 36.55], [2.52, 3.35, 36.16], [0.85, 5.34, 35.92], [0.84, 8.93, 34.74], [2.53, 6.71, 34.47], [2.52, 4.29, 33.94], [0.85, 6.04, 32.51], [2.52, 8.26, 32.57], [0.85, 3.3, 32.5], [2.52, 4.26, 31.06], [2.52, 6.72, 30.68], [0.85, 8.83, 30.34], [0.84, 5.45, 29.15], [2.52, 10.11, 28.81], [2.52, 7.65, 28.43], [0.85, 9.41, 26.94], [2.52, 4.92, 26.95], [0.85, 6.71, 26.94], [2.52, 7.66, 25.48], [2.52, 3.32, 25.11], [0.85, 5.46, 24.73], [0.85, 9.01, 23.7], [2.52, 6.74, 23.31], [2.52, 4.2, 22.82], [0.84, 6.09, 21.72], [2.52, 8.52, 21.5], [0.84, 3.36, 21.35]], "relaxed_positions_A": [[2.51, 4.53, 6.65], [2.51, 2.54, 7.28], [2.52, 9.43, 7.11], [2.52, 12.63, 7.79], [0.84, 6.6, 8.48], [0.84, 4.02, 8.45], [0.84, 10.75, 8.18], [2.51, 20.18, 8.47], [2.51, 17.68, 9.85], [2.52, 11.89, 9.71], [2.51, 7.34, 10.2], [2.51, 4.64, 10.18], [0.84, 2.05, 10.12], [0.84, 19.53, 10.14], [0.84, 15.0, 10.27], [0.84, 9.22, 10.2], [0.84, 6.81, 11.9], [2.51, 16.02, 11.83], [2.51, 2.66, 11.85], [2.51, 0.09, 11.82], [0.84, 14.17, 12.17], [0.84, 17.73, 12.46], [0.84, 4.16, 12.98], [2.51, 11.24, 13.21], [0.84, 2.17, 13.67], [2.51, 9.25, 13.9], [2.51, 15.95, 14.4], [2.51, 19.52, 14.69], [0.84, 13.28, 15.31], [0.84, 10.7, 15.07], [0.84, 17.67, 15.03], [2.51, 6.58, 14.66], [2.51, 3.98, 16.33], [2.51, 18.69, 16.59], [2.51, 14.22, 16.95], [2.51, 11.15, 16.85], [0.84, 8.57, 16.61], [0.84, 5.83, 16.26], [0.84, 1.36, 16.85], [0.84, 16.09, 17.05], [0.83, 13.74, 18.7], [2.51, 2.06, 18.45], [2.51, 8.97, 18.45], [2.51, 6.45, 17.97], [0.84, 0.59, 19.65], [0.84, 3.83, 19.18], [0.84, 10.67, 19.28], [0.84, 7.63, 19.9], [2.52, 14.42, 36.59], [2.52, 10.07, 36.2], [0.85, 12.06, 35.95], [0.84, 15.65, 34.77], [2.52, 13.43, 34.5], [2.52, 11.01, 33.98], [0.84, 12.76, 32.55], [2.52, 14.98, 32.61], [0.84, 10.02, 32.54], [2.52, 10.98, 31.09], [2.52, 13.44, 30.72], [0.84, 15.55, 30.38], [0.84, 12.17, 29.19], [2.52, 16.82, 28.85], [2.52, 14.37, 28.47], [0.84, 16.13, 26.98], [2.52, 11.63, 26.98], [0.84, 13.43, 26.98], [2.52, 14.37, 25.48], [2.52, 10.12, 25.13], [0.84, 12.18, 24.8], [0.84, 15.5, 23.51], [2.52, 13.6, 23.16], [2.52, 11.13, 22.85], [0.84, 13.01, 21.56], [2.52, 15.34, 21.17], [0.84, 10.37, 21.43], [2.52, 0.89, 36.59], [2.52, 16.83, 36.2], [0.85, 18.83, 35.95], [0.84, 2.11, 34.77], [2.52, 20.19, 34.5], [2.52, 17.78, 33.98], [0.84, 19.52, 32.55], [2.52, 1.45, 32.61], [0.84, 16.79, 32.54], [2.52, 17.75, 31.09], [2.52, 20.21, 30.72], [0.84, 2.02, 30.38], [0.84, 18.93, 29.19], [2.52, 3.29, 28.85], [2.52, 0.83, 28.47], [0.84, 2.6, 26.98], [2.52, 18.4, 26.98], [0.84, 20.2, 26.98], [2.52, 0.84, 25.52], [2.52, 16.78, 25.16], [0.84, 19.0, 24.76], [0.84, 2.02, 23.64], [2.52, 20.26, 23.28], [2.52, 17.71, 22.95], [0.84, 19.51, 21.66], [2.52, 1.65, 21.38], [0.84, 17.0, 21.41], [2.52, 7.65, 36.59], [2.52, 3.3, 36.2], [0.85, 5.29, 35.95], [0.84, 8.88, 34.77], [2.52, 6.66, 34.5], [2.52, 4.24, 33.98], [0.84, 5.99, 32.55], [2.52, 8.22, 32.61], [0.84, 3.25, 32.54], [2.52, 4.21, 31.09], [2.52, 6.68, 30.72], [0.84, 8.78, 30.38], [0.84, 5.4, 29.19], [2.52, 10.06, 28.85], [2.52, 7.6, 28.47], [0.84, 9.37, 26.98], [2.52, 4.87, 26.98], [0.84, 6.67, 26.98], [2.52, 7.62, 25.51], [2.52, 3.29, 25.14], [0.84, 5.42, 24.76], [0.84, 8.94, 23.68], [2.52, 6.73, 23.33], [2.52, 4.18, 22.84], [0.84, 6.12, 21.76], [2.52, 8.56, 21.45], [0.84, 3.44, 21.32]], "largest_force_eV_per_A": 0.035}, "notes_on_the_results": {"warnings": ["The joined cell has rearranged, moving an atom of S in TaS₃ by 1.5 Å, and another search could end elsewhere.", "The crystals have begun to react or mix, and the values include that. These atoms have lost at least half of their shortest bonds to their own crystal, and are bonded to the other: 2 S of TaS₃ (from S to Pd) and 1 S of TaS₃ (from S to Si).", "The comparison with measurements ranked the pairs of endings by their works of separation less the learned potential's costs of cutting their faces, and wasn't repeated with this ranking."], "why_null": "Values of other_endings that aren't known to be sound are left out."}, "run_times": ["structure search with the learned potential PET-MAD and D3 (129 atoms): 241 s on 16 vCPUs (AMD EPYC).", "r²SCAN+rVV10 relaxation of a slab in our DFT code, 7 runs (48 to 129 atoms): 81 to 1,440 s each on 16 vCPUs (AMD EPYC, Intel Xeon).", "r²SCAN+rVV10 single point of a slab in our DFT code, 7 runs (48 to 129 atoms): 77 to 481 s each on 16 vCPUs (Intel Xeon).", "r²SCAN+rVV10 single points of two or three slabs that differ in their far faces, for the ranking, in our DFT code, 2 runs (27 to 36 atoms): 176 to 315 s each on 16 vCPUs (Intel Xeon)."]}